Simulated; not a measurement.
{"formula": "RuP3O9", "space_group": "P-1", "property": "magnetic ordering temperature, exchange couplings and magnons", "method": {"name": "r²SCAN fit to collinear orders' energies, with a classical Monte Carlo", "program": "The DFT code and UppASD 6.0.2", "known_error": "On insulators in our tests, it came within a quarter of the measured ordering temperature for 8 of 17, and was mostly too high."}, "notes": ["These values belong to the calculated collinear order, which may well not be the real one, and another order would have others.", "The couplings are from the energies of collinear orders, with the relaxed crystal held. 19 runs were made, in cells of up to 52 atoms. The k-meshes have 30 to 60 points.", "The model leaves out anisotropy, which can hold a collinear order against a small gain.", "The Curie–Weiss temperature is much rougher than an ordering temperature, and can have the wrong sign where couplings compete.", "A coupling's neighbours are the number of such pairs that an atom of its first site has, on average.", "With the same couplings, quantum spins S would have mean-field and Curie–Weiss temperatures (S + 1)/S times as large as these classical ones.", "An element's sites are numbered as they come in the structure.", "The remaining notes are on the crystal's structure and ground state.", "r²SCAN can choose the wrong magnetic order, or give one to a crystal that really has none."], "caution": "The crystal's structure or ground state is in some doubt; see the notes after the results.", "structure": {"cell": {"a": 5.05, "b": 7.043, "c": 10.4, "alpha": 98.76, "beta": 92.14, "gamma": 91.88}, "sites": [["Ru", "1a", 0, 0, 0], ["Ru", "1g", 0, 0.5, 0.5], ["P", "2i", 0.2417, 0.3066, 0.2314], ["P", "2i", 0.473, 0.049, 0.8211], ["P", "2i", 0.4978, 0.3366, 0.6417], ["O", "2i", 0.0904, 0.2949, 0.3513], ["O", "2i", 0.0898, 0.2639, 0.1032], ["O", "2i", 0.1838, 0.0759, 0.8443], ["O", "2i", 0.2044, 0.362, 0.627], ["O", "2i", 0.3341, 0.877, 0.0696], ["O", "2i", 0.3393, 0.6625, 0.4746], ["O", "2i", 0.3833, 0.512, 0.2371], ["O", "2i", 0.4613, 0.86, 0.3057], ["O", "2i", 0.4887, 0.1717, 0.2321]], "relaxed_in": "r²SCAN", "starting_structure": "a calculated one from the Materials Project"}, "values": {"curie_temperature_K": null, "mean_field_temperature_K": null, "curie_weiss_temperature_K": -11, "model_keeps_the_order": false, "magnon_bandwidth_meV": null, "mean_spins_with_what_they_induce_μB": {"Ru1": 1.0, "Ru2": 1.0}, "chief_couplings": [{"pair": "Ru1–Ru1", "distance_Å": 5.05, "neighbours": 2, "spins": "parallel", "J_meV": 0.18}, {"pair": "Ru2–Ru2", "distance_Å": 5.05, "neighbours": 2, "spins": "parallel", "J_meV": 0.01}, {"pair": "Ru1–Ru2", "distance_Å": 5.82, "neighbours": 2, "spins": "opposed", "J_meV": -1.53}, {"pair": "Ru1–Ru2", "distance_Å": 6.71, "neighbours": 2, "spins": "opposed", "J_meV": 0.01}, {"pair": "Ru1–Ru2", "distance_Å": 7.5, "neighbours": 2, "spins": "opposed", "J_meV": 0.03}, {"pair": "Ru1–Ru2", "distance_Å": 8.35, "neighbours": 2, "spins": "opposed", "J_meV": 0.02}]}, "ground_state": {"method": "r²SCAN", "program": "dft", "energy_above_hull_meV_per_atom": 0, "magnetic_order": "ferrimagnetic"}, "notes_on_the_results": {"notes": ["They are fitted to E = −Σ J e·e over pairs of unit vectors, so a positive J favours parallel spins. There are 10 couplings, out to 8.5 Å, which take in those of longer bonds. Of the couplings, 4 are too small to tell from none, and taken as none. The fit has no separate term for 2 bonds within that reach. The fit misses the energies by 0.00 meV per spin, where those energies span 3.3 meV per spin.", "All of one atom's couplings add up to: Ru1 +3.32, Ru2 +2.99 meV. In such a sum each counts as positive where it favours this order. In the model, parallel spins lie 3.0 meV per spin above this order, with the structure held.", "Cooled in UppASD, the model ends in another collinear order, 0.05 meV per spin below this order. That gain is 3.1% of the cooled state's energy. In that state the Ru1–Ru2 pairs at 6.71 Å that are opposed in this order have a mean cosine of +1.00, and the Ru1–Ru2 pairs at 8.35 Å that are opposed in this order have a mean cosine of +1.00.", "In a classical Monte Carlo (UppASD) the cooled state orders at 3.9 K, against 13 K in mean field. Since that state isn't the collinear order that was calculated, neither of its temperatures is given as a value. In one direction the order has next to no stiffness, so the Monte Carlo's figure depends much on the shape of the sample that was simulated, and isn't given as a value.", "The remaining notes are on the crystal's structure and ground state.", "Its opposed Ru moments are equal, as in an antiferromagnet, and it counts as ferrimagnetic only because no symmetry relates their sites.", "Without a U, the gap in r²SCAN of a compound with moments on an open d shell can be several times too narrow.", "The ground state leaves out spin–orbit coupling, which is strong on Ru, and can change or remove the moments, and with them the order and any gap."]}, "run_times": {"this_property": ["r²SCAN single point, 19 runs (spin-polarised): from 20 s (26 atoms, 60 k-points) to 2.4 min (52 atoms, 32 k-points) on 16 vCPUs, summing to 21 min.", "UppASD, classical Heisenberg Monte Carlo temperature scan with the model's ground state (2 spins and 10 couplings per cell, supercells of some thousands of spins): 20 s on 16 vCPUs (AMD EPYC).", "Together these used 5.6 vCPU-hours."]}}